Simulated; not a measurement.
{"formula": "Lu2Ru3Si5", "space_group": "P4/mnc", "property": "optical response and colour of a metal", "method": {"name": "r²SCAN", "program": "dft", "known_error": "In our tests on 21 metals, its reflectance near 633 nm missed the measured one by 4 percentage points in the median, but by 19 to 28 in copper, TiN and AuAl₂, and in an earlier test by 38 in VN."}, "notes": ["The spectrum is that of independent particles, without local fields or spin–orbit coupling. The free electrons' damping isn't calculated, but taken as 0.1 eV. The transitions between bands are smeared by 0.1 eV, and their lifetimes, which would smooth peaks and dips, are left out.", "A reflectance is a flat surface's at normal incidence, and the colour is that of its mirror reflection in daylight. They and ε are means over polarisations. The film is free-standing and has that mean ε, and the sunlight is AM1.5G. The sphere is far smaller than the wavelength, and a value for a range is a mean over photon energy.", "The lowest plasmon is taken as the first energy at which ε₁ rises through zero with an ε₂ under 2, or under 5 if that zero is sharp. The strongest peak of energy loss can lie far higher. Over 8 eV ε₁ often grazes zero, so the plasmon can be many eV wide, and another zero could have counted. Its energy hasn't been tested against measurement."], "caution": "The crystal's structure or ground state is in some doubt; see the notes after the results.", "values": {"unscreened_plasma_energy_of_free_electrons_eV": 1.83, "least_unscreened_plasma_energy_over_polarisations_eV": 1.44, "polarisation_of_plasmon_and_onset": "along c", "lowest_plasmon_eV": 19.81, "interband_onset_eV": null, "reflectance_percent": {"450 nm": 47, "550 nm": 46, "633 nm": 47, "650 nm": 47}, "permittivity_at_633_nm": {"ε1": 14, "ε2": 18}, "interband_ε2": {"0.5 eV": 31, "0.75 eV": 26, "1 eV": 17, "1.25 eV": 18, "1.5 eV": 15, "2 eV": 18, "3 eV": 15, "5 eV": 11}, "colour_CIELAB": {"L*": 74, "a*": 1, "b*": 0, "C*": 1}, "sunlight_absorbed_by_an_opaque_piece_percent": 53, "daylight_through_a_10_nm_film_percent": 24, "width_of_hyperbolic_range_eV": 0.0, "absorption_of_a_small_sphere_in_water_um2_per_um3": {"400 to 700 nm": 9.8, "700 to 1350 nm": 4.4}, "mean_interband_ε2_from_800_to_2500_nm": 21}, "structure": {"cell": {"a": 10.617, "c": 5.514}, "sites": [["Lu", "8h", 0.072, 0.2366, 0], ["Ru", "4d", 0, 0.5, 0.25], ["Ru", "8h", 0.3561, 0.6251, 0], ["Si", "4e", 0, 0, 0.2439], ["Si", "8g", 0.1739, 0.6739, 0.25], ["Si", "8h", 0.1805, 0.4745, 0]], "relaxed_in": "r²SCAN", "starting_structure": "a measured one from the Crystallography Open Database"}, "ground_state": {"method": "r²SCAN", "program": "dft", "energy_above_hull_meV_per_atom": 0, "magnetic_order": "none"}, "notes_on_the_results": {"notes": ["The free electrons' plasma energy is 1.83 eV (1.4 across c and 2.4 along c). The plasmon is given for light polarised along c, where the crystal conducts best. That polarisation's ε₁ first rises through zero at 0.79 eV, but with an ε₂ of 12 that is too damped to count as a plasmon. The lowest zero that is sharp, or has little loss, is the plasmon at 19.81 eV.", "Up to 8 eV, the mean ε₂ of the transitions between bands has a local peak of 18 at 2.6 eV. For light polarised along c, the ε₂ of the transitions between bands is already over 1 at 0.3 eV, the lowest energy that is looked at, so no onset is given. A clear window, in which it stays under 1 just above the plasmon, is looked for only where the plasmon lies under 5 eV.", "At 633 nm, depending on the polarisation, it reflects 46% across c and 48% along c, a contrast of 2 points.", "Between 0.5 and 5 eV, a small sphere of it in water absorbs with its most prominent peak at 1.52 eV, where its cross-section for each volume is 5.8 μm² per μm³ and ε is 8.6 + 14i for the polarisation that absorbs most. By 5 eV that cross-section has risen further, to 40. The sphere's plasmon needs ε₁ near −3.5 and a small ε₂.", "From 6.08 eV to 6.66 eV, ε₁ is negative for one polarisation and positive for another, and that is the widest of several such stretches. But to count as hyperbolic it has to be larger in size than ε₂ in both, and no such range is 0.05 eV wide. Within that stretch it comes nearest at 6.60 eV, where ε is −0.42 + 9.9i across c and 0.49 + 10i along c.", "The remaining notes are on the crystal's structure and ground state.", "Learned potentials relaxed some other structures of this formula and put them higher, and DFT didn't calculate them, so one may still be lower."]}, "run_times": {"this_property": ["r²SCAN single point with independent-particle optics (40 atoms, 90 k-points, 45-point k-mesh for the optics, 523 bands, k·p interpolation between the k-points): 88 s on 16 vCPUs (AMD EPYC)."]}}